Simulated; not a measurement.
{"formula": "RbK2Tl3Br6", "space_group": "C2/m", "property": "spin–orbit splittings at the band edges", "method": {"name": "r²SCAN with spin–orbit coupling", "program": "dft", "known_error": "In our tests on 11 semiconductors with no atom heavier than tellurium, r²SCAN's split-off energies were typically 5% under the measured ones (in Carrier and Wei, arXiv:cond-mat/0403409), while its gaps are usually too narrow, and its spin splittings have had only one test against measurement (Sakano et al., arXiv:1205.3005)."}, "notes": ["The bands, and so the gap, were made self-consistent with spin–orbit coupling, with no atom moved.", "The crystal has an inversion, which with time reversal keeps every level twofold, so no band's spins are split.", "Coordinates of k are in the reciprocal axes of the conventional cell.", "The remaining notes are on the crystal's structure and ground state.", "Without spin–orbit coupling, the gap in r²SCAN+rVV10 of a halide of Tl or Pb is typically about 10% too narrow.", "With spin–orbit coupling a gap in r²SCAN+rVV10 is usually too narrow, so it needn't be nearer the real one than the gap without."], "structure": {"cell": {"a": 20.451, "b": 4.672, "c": 9.407, "beta": 103.56}, "sites": [["Rb", "2a", 0, 0, 0], ["K", "4i", 0.3319, 0, 0.6637], ["Tl", "2c", 0, 0, 0.5], ["Tl", "4i", 0.3344, 0, 0.1678], ["Br", "4i", 0.1682, 0, 0.5815], ["Br", "4i", 0.1703, 0, 0.0916], ["Br", "4i", 0.4959, 0, 0.7433]], "relaxed_in": "r²SCAN+rVV10", "starting_structure": "a calculated one from the Alexandria database"}, "values": {"r²SCAN_gap_without_the_coupling_eV": 3.67, "r²SCAN_gap_with_the_coupling_eV": 3.44, "valence_top_at": "zone-boundary point k = (1, 0, −0.5)", "conduction_bottom_at": "zone-boundary point k = (1, 0, −0.5)", "valence_spin_splitting_meV": 0, "valence_spin_splitting_coefficient_α_eV_Å": 0, "conduction_spin_splitting_meV": 0, "conduction_spin_splitting_coefficient_α_eV_Å": 0}, "ground_state": {"method": "r²SCAN+rVV10", "program": "dft", "energy_above_hull_meV_per_atom": 22, "magnetic_order": "none"}, "notes_on_the_results": {"notes": ["Without the coupling, the valence edge at the zone-boundary point k = (1, 0, −0.5) has three levels within 167 meV. With it, the second pair of levels there lies 162 meV lower than the first, and the third 174 meV lower. The closest fit to one threefold level has a split-off energy of 12 meV. That doesn't count as a value, since unrelated levels can fit so small an energy by chance.", "Without the coupling, the conduction edge isn't a threefold level that lies clear of the other bands, so it gets no split-off energy."]}, "run_times": {"this_property": ["r²SCAN single point, 2 runs (12 atoms): 9 s (24 k-points) and 24 s (96 k-points) on 4 vCPUs (Intel Xeon).", "r²SCAN single point with band energies (12 atoms, 24 k-points, bands at 75 k-points): 10 s on 16 vCPUs (Intel Xeon).", "r²SCAN single point with band energies, 2 runs (12 atoms, 24 k-points): 16 s (bands at 22 k-points) and 17 s (bands at 18 k-points) on 4 vCPUs (Intel Xeon).", "r²SCAN+SOC single point with band energies (12 atoms, 24 k-points, with a search for the band edges over many further k-points): 37 s on 16 vCPUs (AMD EPYC).", "Together these used 17 vCPU-minutes."]}}